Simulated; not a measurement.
{"series": "F, at the vacancy that O228 leaves in a stack of amorphous HfO₂ on amorphous Al₂O₃, and in stacks made from the same glass, by the share of Zr among Hf and Zr", "what_changes": "the share of Zr among Hf and Zr, and with it the glass's own bonds and built-in field, as it rearranged when its cations were replaced. So a change between members is partly an accident of this small cell, and needn't have the sign of the mean over a film", "about": "These values are gathered from the members' own records, and the series may have further members that aren't given here. A pair of members is compared in the methods that have both. The methods disagree on it if two put it in opposite orders, each by more than any stated margin, and it's otherwise too close to tell if one is within that margin. Signs are counted likewise. A percentage is null where the mean size is within the margin. Agreement between methods doesn't show that they're right.", "quantities": [{"quantity": "the binding energy against the free atoms or radicals, in eV, with the Fermi level at mid-gap in the material that each member names", "methods_and_checks": [{"for": ["0%: a vacancy of O, with amorphous HfO₂"], "about": "Plane-wave PAW DFT, with waves that fade out about a cutoff of 510 eV and end at 561, the one k-point (¼, ¼, ¼) and 0.01 eV of Gaussian smearing. The meta-GGA r²SCAN and the screened hybrid HSE06 each relaxed all the atoms, at a fixed lattice. The learned potential PET-MAD proposed the forms. Each defect is in its lowest held charge, and a group such as OH is whole unless a note says otherwise. A layer's band edges are calculated apart, in the same functional on a k-mesh, and lined up by the potential at its inner atoms. They are the bulk material's, and lack a thin layer's confinement, though a monolayer's are those of the lone sheet. A crystal's have r²SCAN's shift from spin–orbit coupling, which nothing else has, and a glass's lie in the tails of its bands. Against 10 measured activation energies of H₂'s reaction with dangling bonds and of the H's loss, with zero-point terms, HSE06 was 0.35 eV off on average (16% of their size). That missed our marks, but beat predicting no change between like cases. The others' mean misses were: HISS 0.36 eV (17%), r²SCAN 0.39 eV (18%). At the Si and Ge of a channel, its barriers counted from H₂ in the gas were on average 0.33 eV too low (21%), and its energies to free an H atom 0.48 eV too high (18%). Some of the measured barriers count from H₂ dissolved in the oxide, which could move that first error by 0.1 eV (6%) either way. Those are all in Si, SiGe, SiC or SiO₂, and no other material's, passivant's or step's energy was checked. r²SCAN's anharmonic X–H stretches were on average 2.6% from 12 measured ones, some of them on free surfaces. That failed our check, as it did no better between like cases than predicting no change. Against 10 measured levels of dangling bonds at Si and SiC under SiO₂, HSE06 was 0.58 eV off on average (28% of the gap). That failed our check, as it did no better between like cases than predicting no change. On Si its +1/0 levels were on average 0.31 eV too low (28%), and its 0/−1 levels 0.13 eV too high (12%). On SiC those of a C adatom over a second-layer C, which may not be the measured centre, were 2.01 eV too high (62%). Against 46 measured levels of main-group defects in bulk crystals, placed in the middle of such stacks' channels, HSE06 gave a value for 43, and was 0.13 eV off on average (7% of the gap). That missed our marks, but beat predicting no change between like cases. Against 24 measured levels of transition metals placed likewise, HSE06 was 0.18 eV off on average (13% of the gap). That passed our check. Against 9 measured levels in insulators, which are less surely assigned, HSE06 gave a value for 7, and was 0.54 eV off on average (8% of the insulator's calculated gap), mostly too low. That missed our marks, but beat predicting no change between like cases. Against 36 measured valence offsets at insulators, HSE06 was 0.73 eV off on average (36% of their size), mostly too low. That missed our marks, but beat predicting no change between like cases. HSE06's isotropic hyperfine couplings were a median of 22% from 9 measured ones. That missed our marks, but beat predicting no change between like cases. For amorphous HfO₂ on amorphous Al₂O₃, the HSE06 barrier for electrons from amorphous HfO₂ into amorphous Al₂O₃, as a mean over its interfaces, is 0.35 eV (126%) under the difference of their measured barriers on Si, and has the opposite sign, so which side's band edge is the higher is probably wrong here."}, {"for": ["100%: a vacancy of O, with amorphous ZrO₂"], "about": "Plane-wave PAW DFT, with waves that fade out about a cutoff of 510 eV and end at 561, the one k-point (¼, ¼, ¼) and 0.01 eV of Gaussian smearing. The meta-GGA r²SCAN and the screened hybrid HSE06 each relaxed all the atoms, at a fixed lattice. The learned potential PET-MAD proposed the forms. Each defect is in its lowest held charge, and a group such as OH is whole unless a note says otherwise. A layer's band edges are calculated apart, in the same functional on a k-mesh, and lined up by the potential at its inner atoms. They are the bulk material's, and lack a thin layer's confinement, though a monolayer's are those of the lone sheet. A crystal's have r²SCAN's shift from spin–orbit coupling, which nothing else has, and a glass's lie in the tails of its bands. Against 10 measured activation energies of H₂'s reaction with dangling bonds and of the H's loss, with zero-point terms, HSE06 was 0.35 eV off on average (16% of their size). That missed our marks, but beat predicting no change between like cases. The others' mean misses were: HISS 0.36 eV (17%), r²SCAN 0.39 eV (18%). At the Si and Ge of a channel, its barriers counted from H₂ in the gas were on average 0.33 eV too low (21%), and its energies to free an H atom 0.48 eV too high (18%). Some of the measured barriers count from H₂ dissolved in the oxide, which could move that first error by 0.1 eV (6%) either way. Those are all in Si, SiGe, SiC or SiO₂, and no other material's, passivant's or step's energy was checked. r²SCAN's anharmonic X–H stretches were on average 2.6% from 12 measured ones, some of them on free surfaces. That failed our check, as it did no better between like cases than predicting no change. Against 10 measured levels of dangling bonds at Si and SiC under SiO₂, HSE06 was 0.58 eV off on average (28% of the gap). That failed our check, as it did no better between like cases than predicting no change. On Si its +1/0 levels were on average 0.31 eV too low (28%), and its 0/−1 levels 0.13 eV too high (12%). On SiC those of a C adatom over a second-layer C, which may not be the measured centre, were 2.01 eV too high (62%). Against 46 measured levels of main-group defects in bulk crystals, placed in the middle of such stacks' channels, HSE06 gave a value for 43, and was 0.13 eV off on average (7% of the gap). That missed our marks, but beat predicting no change between like cases. Against 24 measured levels of transition metals placed likewise, HSE06 was 0.18 eV off on average (13% of the gap). That passed our check. Against 9 measured levels in insulators, which are less surely assigned, HSE06 gave a value for 7, and was 0.54 eV off on average (8% of the insulator's calculated gap), mostly too low. That missed our marks, but beat predicting no change between like cases. Against 36 measured valence offsets at insulators, HSE06 was 0.73 eV off on average (36% of their size), mostly too low. That missed our marks, but beat predicting no change between like cases. HSE06's isotropic hyperfine couplings were a median of 22% from 9 measured ones. That missed our marks, but beat predicting no change between like cases."}], "members": [{"member": "0%: a vacancy of O, with amorphous HfO₂", "note": "At mid-gap HSE06 has the charge +2 when bare, and +1 with the passivant.", "HSE06": 5.6, "HISS": 5.63, "r²SCAN": 6.18}, {"member": "100%: a vacancy of O, with amorphous ZrO₂", "note": "At mid-gap HSE06 has the charge +2 when bare, and +1 with the passivant. Bare: In HSE06's charge +2 and 0 the atoms that have moved or rebonded reach nearly or right across the cell, so that form may need its own periodic images. Bare: In HSE06 these atoms have left their sites in the clean stack, by up to 1.6 Å: in charge +1 and 0, Al131. The energies and levels of such a charge include that rearrangement. Bare: In charge +2 and 0 the atoms ended in different forms in HSE06 and r²SCAN, so part of their difference is one of structure.", "HSE06": 3.9, "HISS": 3.75, "r²SCAN": 4.69}], "agreement": {"margin": 0.05, "all methods": {"on_each_member's_sign": {"agree": 2, "disagree": 0}, "on_each_pair's_order": {"agree": 1, "disagree": 0}}, "HISS against HSE06": {"on_each_member's_sign": {"agree": 2, "disagree": 0}, "on_each_pair's_order": {"agree": 1, "disagree": 0}, "mean_difference": -0.06, "mean_absolute_difference_as_percent_of_the_mean_size": 1.9, "mean_absolute_difference_in_changes_between_members_as_percent_of_their_mean_size": 10.6}, "r²SCAN against HSE06": {"on_each_member's_sign": {"agree": 2, "disagree": 0}, "on_each_pair's_order": {"agree": 1, "disagree": 0}, "mean_difference": 0.685, "mean_absolute_difference_as_percent_of_the_mean_size": 14.4, "mean_absolute_difference_in_changes_between_members_as_percent_of_their_mean_size": 12.4}}}, {"quantity": "the energy that passivation takes up, in eV, with atoms exchanged with their elements and the Fermi level at mid-gap in the material that each member names", "methods_and_checks": [{"for": ["0%: a vacancy of O, with amorphous HfO₂"], "about": "Plane-wave PAW DFT, with waves that fade out about a cutoff of 510 eV and end at 561, the one k-point (¼, ¼, ¼) and 0.01 eV of Gaussian smearing. The meta-GGA r²SCAN and the screened hybrid HSE06 each relaxed all the atoms, at a fixed lattice. The learned potential PET-MAD proposed the forms. Each defect is in its lowest held charge, and a group such as OH is whole unless a note says otherwise. A layer's band edges are calculated apart, in the same functional on a k-mesh, and lined up by the potential at its inner atoms. They are the bulk material's, and lack a thin layer's confinement, though a monolayer's are those of the lone sheet. A crystal's have r²SCAN's shift from spin–orbit coupling, which nothing else has, and a glass's lie in the tails of its bands. Against 10 measured activation energies of H₂'s reaction with dangling bonds and of the H's loss, with zero-point terms, HSE06 was 0.35 eV off on average (16% of their size). That missed our marks, but beat predicting no change between like cases. The others' mean misses were: HISS 0.36 eV (17%), r²SCAN 0.39 eV (18%). At the Si and Ge of a channel, its barriers counted from H₂ in the gas were on average 0.33 eV too low (21%), and its energies to free an H atom 0.48 eV too high (18%). Some of the measured barriers count from H₂ dissolved in the oxide, which could move that first error by 0.1 eV (6%) either way. Those are all in Si, SiGe, SiC or SiO₂, and no other material's, passivant's or step's energy was checked. r²SCAN's anharmonic X–H stretches were on average 2.6% from 12 measured ones, some of them on free surfaces. That failed our check, as it did no better between like cases than predicting no change. Against 10 measured levels of dangling bonds at Si and SiC under SiO₂, HSE06 was 0.58 eV off on average (28% of the gap). That failed our check, as it did no better between like cases than predicting no change. On Si its +1/0 levels were on average 0.31 eV too low (28%), and its 0/−1 levels 0.13 eV too high (12%). On SiC those of a C adatom over a second-layer C, which may not be the measured centre, were 2.01 eV too high (62%). Against 46 measured levels of main-group defects in bulk crystals, placed in the middle of such stacks' channels, HSE06 gave a value for 43, and was 0.13 eV off on average (7% of the gap). That missed our marks, but beat predicting no change between like cases. Against 24 measured levels of transition metals placed likewise, HSE06 was 0.18 eV off on average (13% of the gap). That passed our check. Against 9 measured levels in insulators, which are less surely assigned, HSE06 gave a value for 7, and was 0.54 eV off on average (8% of the insulator's calculated gap), mostly too low. That missed our marks, but beat predicting no change between like cases. Against 36 measured valence offsets at insulators, HSE06 was 0.73 eV off on average (36% of their size), mostly too low. That missed our marks, but beat predicting no change between like cases. HSE06's isotropic hyperfine couplings were a median of 22% from 9 measured ones. That missed our marks, but beat predicting no change between like cases. For amorphous HfO₂ on amorphous Al₂O₃, the HSE06 barrier for electrons from amorphous HfO₂ into amorphous Al₂O₃, as a mean over its interfaces, is 0.35 eV (126%) under the difference of their measured barriers on Si, and has the opposite sign, so which side's band edge is the higher is probably wrong here."}, {"for": ["100%: a vacancy of O, with amorphous ZrO₂"], "about": "Plane-wave PAW DFT, with waves that fade out about a cutoff of 510 eV and end at 561, the one k-point (¼, ¼, ¼) and 0.01 eV of Gaussian smearing. The meta-GGA r²SCAN and the screened hybrid HSE06 each relaxed all the atoms, at a fixed lattice. The learned potential PET-MAD proposed the forms. Each defect is in its lowest held charge, and a group such as OH is whole unless a note says otherwise. A layer's band edges are calculated apart, in the same functional on a k-mesh, and lined up by the potential at its inner atoms. They are the bulk material's, and lack a thin layer's confinement, though a monolayer's are those of the lone sheet. A crystal's have r²SCAN's shift from spin–orbit coupling, which nothing else has, and a glass's lie in the tails of its bands. Against 10 measured activation energies of H₂'s reaction with dangling bonds and of the H's loss, with zero-point terms, HSE06 was 0.35 eV off on average (16% of their size). That missed our marks, but beat predicting no change between like cases. The others' mean misses were: HISS 0.36 eV (17%), r²SCAN 0.39 eV (18%). At the Si and Ge of a channel, its barriers counted from H₂ in the gas were on average 0.33 eV too low (21%), and its energies to free an H atom 0.48 eV too high (18%). Some of the measured barriers count from H₂ dissolved in the oxide, which could move that first error by 0.1 eV (6%) either way. Those are all in Si, SiGe, SiC or SiO₂, and no other material's, passivant's or step's energy was checked. r²SCAN's anharmonic X–H stretches were on average 2.6% from 12 measured ones, some of them on free surfaces. That failed our check, as it did no better between like cases than predicting no change. Against 10 measured levels of dangling bonds at Si and SiC under SiO₂, HSE06 was 0.58 eV off on average (28% of the gap). That failed our check, as it did no better between like cases than predicting no change. On Si its +1/0 levels were on average 0.31 eV too low (28%), and its 0/−1 levels 0.13 eV too high (12%). On SiC those of a C adatom over a second-layer C, which may not be the measured centre, were 2.01 eV too high (62%). Against 46 measured levels of main-group defects in bulk crystals, placed in the middle of such stacks' channels, HSE06 gave a value for 43, and was 0.13 eV off on average (7% of the gap). That missed our marks, but beat predicting no change between like cases. Against 24 measured levels of transition metals placed likewise, HSE06 was 0.18 eV off on average (13% of the gap). That passed our check. Against 9 measured levels in insulators, which are less surely assigned, HSE06 gave a value for 7, and was 0.54 eV off on average (8% of the insulator's calculated gap), mostly too low. That missed our marks, but beat predicting no change between like cases. Against 36 measured valence offsets at insulators, HSE06 was 0.73 eV off on average (36% of their size), mostly too low. That missed our marks, but beat predicting no change between like cases. HSE06's isotropic hyperfine couplings were a median of 22% from 9 measured ones. That missed our marks, but beat predicting no change between like cases."}], "members": [{"member": "0%: a vacancy of O, with amorphous HfO₂", "note": "At mid-gap HSE06 has the charge +2 when bare, and +1 with the passivant.", "HSE06": -4.83, "HISS": -4.98, "r²SCAN": -5.32}, {"member": "100%: a vacancy of O, with amorphous ZrO₂", "note": "At mid-gap HSE06 has the charge +2 when bare, and +1 with the passivant. Bare: In HSE06's charge +2 and 0 the atoms that have moved or rebonded reach nearly or right across the cell, so that form may need its own periodic images. Bare: In HSE06 these atoms have left their sites in the clean stack, by up to 1.6 Å: in charge +1 and 0, Al131. The energies and levels of such a charge include that rearrangement. Bare: In charge +2 and 0 the atoms ended in different forms in HSE06 and r²SCAN, so part of their difference is one of structure.", "HSE06": -3.13, "HISS": -3.1, "r²SCAN": -3.83}], "agreement": {"margin": 0.05, "all methods": {"on_each_member's_sign": {"agree": 2, "disagree": 0}, "on_each_pair's_order": {"agree": 1, "disagree": 0}}, "HISS against HSE06": {"on_each_member's_sign": {"agree": 2, "disagree": 0}, "on_each_pair's_order": {"agree": 1, "disagree": 0}, "mean_difference": -0.06, "mean_absolute_difference_as_percent_of_the_mean_size": 2.3, "mean_absolute_difference_in_changes_between_members_as_percent_of_their_mean_size": 10.6}, "r²SCAN against HSE06": {"on_each_member's_sign": {"agree": 2, "disagree": 0}, "on_each_pair's_order": {"agree": 1, "disagree": 0}, "mean_difference": -0.595, "mean_absolute_difference_as_percent_of_the_mean_size": 14.9, "mean_absolute_difference_in_changes_between_members_as_percent_of_their_mean_size": 12.4}}}]}